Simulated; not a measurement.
{"formula": "C3H5KO4", "space_group": "P2_1/c", "property": "electric field gradients and quadrupole couplings", "method": {"name": "r²SCAN+rVV10", "program": "dft", "known_error": "In our tests on 74 crystals, 83 quadrupole couplings of various elements lay typically 10% from the measured ones, and within 25% four times in five, though small ones can be far off."}, "notes": ["The gradients are for atoms at rest. Vzz is the tensor's principal value of largest size. A coupling is the size of eQVzz/h, for the isotope's tabulated quadrupole moment Q (Stone, IAEA, INDC(NDS)-0833, 2021). A site's number counts its element's sites in the structure's order.", "Our tests had no ²H. Where water or a CH₃, NH₃ or NH₄ group turns, a measured coupling is an average, and can be far smaller.", "The remaining notes are on the crystal's structure and ground state.", "The gap in r²SCAN+rVV10 is typically 20 to 30% too narrow, by our tests."], "caution": "Some of these results are doubtful; see the notes after them.", "structure": {"cell": {"a": 4.683, "b": 10.43, "c": 10.642, "beta": 105.01}, "sites": [["K", "4e", 0.2084, 0.0076, 0.3542], ["H", "4e", 0.0549, 0.2315, 0.7767], ["H", "4e", 0.1814, 0.04, 0.9742], ["H", "4e", 0.2641, 0.7415, 0.0785], ["H", "4e", 0.376, 0.079, 0.856], ["H", "4e", 0.3699, 0.6461, 0.4156], ["C", "4e", 0.2538, 0.1187, 0.9223], ["C", "4e", 0.2847, 0.2311, 0.6072], ["C", "4e", 0.4591, 0.2057, 0.0209], ["O", "4e", 0.0033, 0.6836, 0.6512], ["O", "4e", 0.1657, 0.1919, 0.1704], ["O", "4e", 0.2693, 0.1114, 0.6097], ["O", "4e", 0.4075, 0.6987, 0.0397]], "relaxed_in": "r²SCAN+rVV10", "starting_structure": "a measured one from the Crystallography Open Database"}, "values": {"sites": {"K": {"Vzz_1e21_V_per_m2": -2.03, "asymmetry": 0.44, "Vzz_axis": "at 19° to its shortest bond (to O)", "isotope": "39K", "quadrupole_coupling_size_MHz": 2.97, "highest_NQR_line_MHz": 1.53}, "H1": {"Vzz_1e21_V_per_m2": 2.29, "asymmetry": 0.19, "isotope": "2H", "quadrupole_coupling_size_MHz": 0.158, "highest_NQR_line_MHz": 0.126}, "H2": {"Vzz_1e21_V_per_m2": 2.72, "asymmetry": 0.09, "isotope": "2H", "quadrupole_coupling_size_MHz": 0.188, "highest_NQR_line_MHz": 0.145}, "H3": {"Vzz_1e21_V_per_m2": 3.3, "asymmetry": 0.17, "isotope": "2H", "quadrupole_coupling_size_MHz": 0.228, "highest_NQR_line_MHz": 0.181}, "H4": {"Vzz_1e21_V_per_m2": 2.6, "asymmetry": 0.06, "isotope": "2H", "quadrupole_coupling_size_MHz": 0.18, "highest_NQR_line_MHz": 0.137}, "H5": {"Vzz_1e21_V_per_m2": 2.6, "asymmetry": 0.04, "isotope": "2H", "quadrupole_coupling_size_MHz": 0.18, "highest_NQR_line_MHz": 0.137}, "C1": {"Vzz_1e21_V_per_m2": 3.64, "asymmetry": 0.26}, "C2": {"Vzz_1e21_V_per_m2": 3.96, "asymmetry": 0.3}, "C3": {"Vzz_1e21_V_per_m2": 3.41, "asymmetry": 0.15}, "O1": {"Vzz_1e21_V_per_m2": 15.1, "asymmetry": 0.93, "isotope": "17O", "quadrupole_coupling_size_MHz": 9.33, "highest_NQR_line_MHz": 2.49}, "O2": {"Vzz_1e21_V_per_m2": -11.1, "asymmetry": 0.78, "isotope": "17O", "quadrupole_coupling_size_MHz": 6.85, "highest_NQR_line_MHz": 1.88}, "O3": {"Vzz_1e21_V_per_m2": -13.7, "asymmetry": 0.4, "isotope": "17O", "quadrupole_coupling_size_MHz": 8.46, "highest_NQR_line_MHz": 2.47}, "O4": {"Vzz_1e21_V_per_m2": -16.3, "asymmetry": 0.95, "isotope": "17O", "quadrupole_coupling_size_MHz": 10.1, "highest_NQR_line_MHz": 2.7}}}, "ground_state": {"method": "r²SCAN+rVV10", "program": "dft", "energy_above_hull_meV_per_atom": 143, "magnetic_order": "none"}, "notes_on_the_results": {"notes": ["Where the asymmetry is near 1, Vzz's sign and axis say little.", "The remaining notes are on the crystal's structure and ground state.", "Its volume ends 5% smaller than in the measured structure from which it began."]}, "run_times": {"this_property": ["r²SCAN+rVV10 single point with electric field gradients (52 atoms, 84 k-points): 18 s on 16 vCPUs (AMD EPYC)."]}}